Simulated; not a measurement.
{"formula": "Ti6FeRh", "space_group": "I4/mmm", "property": "electric field gradients and quadrupole couplings", "method": {"name": "r²SCAN", "program": "dft", "known_error": "In our tests on 74 crystals, none a known magnet or with a U, 83 quadrupole couplings lay typically 10% from the measured ones, but small ones can be far off, and in four salts with nearly degenerate d orbitals Fe's Mössbauer splittings were mostly 1.6 to 3 times too large."}, "notes": ["The gradients are for atoms at rest. Vzz is the tensor's principal value of largest size. A coupling is the size of eQVzz/h, for the isotope's tabulated quadrupole moment Q (Stone, IAEA, INDC(NDS)-0833, 2021). A site's number counts its element's sites in the structure's order.", "The gradients are those of the magnetic state, whose order, uneven filling of the orbitals or slight distortion can give a site a gradient or an asymmetry that the structure's symmetry forbids. Where it makes a site's atoms differ, the largest is given. An NQR line leaves out the hyperfine field of that order, which would split it.", "The remaining notes are on the crystal's structure and ground state.", "r²SCAN puts the magnetic metals Cr, Fe and Co too low in energy beside many of their compounds, so one that has been made can seem unstable, most of all where that element is among its competing phases.", "r²SCAN can give a metal moments that are too large, or that the real one lacks, and can choose the wrong order."], "caution": "Some of these results are doubtful; see the notes after them.", "structure": {"cell": {"a": 4.319, "c": 13.376}, "sites": [["Ti", "4e", 0, 0, 0.2475], ["Ti", "8g", 0, 0.5, 0.1125], ["Fe", "2a", 0, 0, 0], ["Rh", "2b", 0, 0, 0.5]], "relaxed_in": "r²SCAN", "starting_structure": "a calculated one from the Alexandria database"}, "values": {"sites": {"Ti1": {"Vzz_1e21_V_per_m2": 2.15, "asymmetry": 0.0, "Vzz_axis": "along c", "isotope": "49Ti", "quadrupole_coupling_size_MHz": 12.8, "highest_NQR_line_MHz": 2.75}, "Ti2": {"Vzz_1e21_V_per_m2": 0.45, "asymmetry": 0.14, "Vzz_axis": "along c", "isotope": "49Ti", "quadrupole_coupling_size_MHz": 2.72, "highest_NQR_line_MHz": 0.581}, "Fe": {"Vzz_1e21_V_per_m2": -2.42, "asymmetry": 0.0}, "Rh": {"Vzz_1e21_V_per_m2": -1.05, "asymmetry": 0.0}}}, "ground_state": {"method": "r²SCAN", "program": "dft", "energy_above_hull_meV_per_atom": 68, "magnetic_order": "ferrimagnetic"}, "notes_on_the_results": {"notes": ["At Fe and Rh, a coarser mesh of k-points may change the gradient by up to a quarter, or by 0.04 × 10²¹ V/m² where it is small."]}, "run_times": {"this_property": ["r²SCAN single point with electric field gradients, 2 runs (8 atoms, spin-polarised): 48 s (1,728 k-points) and 78 s (3,200 k-points) on 16 vCPUs (AMD EPYC)."]}}